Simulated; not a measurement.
{"formula": "Rb2SnTeS5", "space_group": "Cmc2_1", "property": "orbital make-up of the electronic states", "method": {"name": "r²SCAN+rVV10, with Löwdin's projections of the states", "program": "our DFT code", "known_error": "In our tests on 61 crystals, our DFT code and VASP agreed within 0.05 eV on a centre and 1 point on a share nine times in ten, but another choice of orbitals often changes a share by 10 to 60% of itself, and typically moves a centre by 0.1 eV, or by 0.3 for an early metal's d and 0.7 for a metal's p."}, "notes": ["Our DFT code projects the states on free atoms' orbitals, made orthogonal by Löwdin's method, and our own script averages over energy, so counts and shares are approximate.", "A shell's centre is the mean energy of the middle 80% of its filled states, over all its element's atoms, and its marks are the means around their 10% and 90% points. Its count includes its share of the bonds, so a formally empty shell has one too.", "Energies are from the valence-band top, and states are counted down to −17 eV. A shell may have gaps between its marks, so its centre is a mean and needn't be a level. Weight in a distant band can pull a mark far out, and the centre too.", "The shares of the highest filled and the lowest empty state are means over any states that are degenerate with them. Those within 0.3 eV can differ, since a flatter band nearby can outweigh that state.", "The rest of the states lies in shells that aren't named, such as most elements' outer s, or in no orbital, as between the atoms. Most metals' empty p shells aren't projected on, so their neighbours' counts and shares take in part of that weight.", "These states are calculated without spin–orbit coupling, which would split Rb 4p, Sn 5p and Te 5p.", "The remaining notes are on the crystal's structure and ground state.", "The gap in r²SCAN+rVV10 is typically 20 to 30% too narrow, by our tests."], "structure": {"cell": {"a": 3.926, "b": 19.258, "c": 13.883}, "sites": [["Rb", "4a", 0, 0.109, 0], ["Rb", "4a", 0, 0.136, 0.371], ["Sn", "4a", 0, 0.438, 0.2458], ["Te", "4a", 0, 0.2221, 0.6487], ["S", "4a", 0, 0.0455, 0.6378], ["S", "4a", 0, 0.2784, 0.0248], ["S", "4a", 0, 0.3157, 0.2915], ["S", "4a", 0, 0.339, 0.683], ["S", "4a", 0, 0.5021, 0.3862]], "relaxed_in": "r²SCAN+rVV10", "starting_structure": "a calculated one from the Alexandria database"}, "values": {"filled_shells": {"Rb 4p": {"electrons_per_atom": 6.0, "centre_eV": -10.02, "lower_mark_eV": -10.3, "upper_mark_eV": -9.8}, "Sn 5s": {"electrons_per_atom": 1.2, "centre_eV": -8.28, "lower_mark_eV": -13.4, "upper_mark_eV": -5.9}, "Sn 5p": {"electrons_per_atom": 2.0, "centre_eV": null, "lower_mark_eV": null, "upper_mark_eV": -2.3}, "Te 5s": {"electrons_per_atom": 1.9, "centre_eV": -11.31, "lower_mark_eV": -14.7, "upper_mark_eV": -3.1}, "Te 5p": {"electrons_per_atom": 3.0, "centre_eV": null, "lower_mark_eV": null, "upper_mark_eV": -2.9}, "S 3p": {"electrons_per_atom": 4.8, "centre_eV": -1.97, "lower_mark_eV": -4.9, "upper_mark_eV": -0.6}}, "shares_within_0.3_eV_of_the_valence_band_top_percent": {"S 3p": 91, "Te 5s": 4, "Te 5p": 2, "Sn 5p": 1, "the rest": 2}, "shares_within_0.3_eV_of_the_conduction_band_bottom_percent": {"Te 5p": 37, "S 3p": 35, "Sn 5s": 7, "Sn 5p": 6, "the rest": 15}, "shares_of_the_highest_filled_state_percent": {"S 3p": 97, "Sn 5p": 1, "the rest": 2}, "shares_of_the_lowest_empty_state_percent": {"S 3p": 34, "Sn 5s": 23, "Sn 5p": 13, "Te 5p": 10, "the rest": 20}}, "ground_state": {"method": "r²SCAN+rVV10", "program": "our DFT code", "energy_above_hull_meV_per_atom": 34, "magnetic_order": "none"}, "notes_on_the_results": {"notes": ["Part of Sn 5p lies far down, among the s bands, which pull its lower mark down to −12.5 eV, and can pull its centre too, which comes out at −5.61 eV, so neither is given as a value.", "Part of Te 5p lies far down, among the s bands, which pull its lower mark down to −11.8 eV, and can pull its centre too, which comes out at −4.98 eV, so neither is given as a value.", "The highest energy at which Rb 4p holds most of the states is −9.70 eV, with no empty range between that and the next filled states."]}, "run_times": {"this_property": ["Our DFT code, r²SCAN+rVV10 single point with density of states (18 atoms, 147 k-points, 900-point k-mesh for the density of states): 3.3 min on 16 vCPUs (Intel Xeon)."]}}